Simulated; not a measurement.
{"formula": "Ba3Zn2P4", "space_group": "C2/m", "property": "surface energy and work function", "of": {"face": "(1 0 0)", "termination": "P, with Zn at 0.54 Å beneath it as cut"}, "method": {"name": "r²SCAN+rVV10 on a slab", "program": "dft", "known_error": "In our r²SCAN tests, work functions were 0.2 eV too low on average and up to 0.7 (37 faces of 16 crystals), and five elements' mean surface energies within 21% of measurement; compounds' are untested."}, "notes": ["The surface stress is rough: in our test on one face of a metal, it went from 0.8 to 1.9 N/m with the mesh and the thickness.", "The cut breaks 13.2 Ba–P (3.25 Å) and 6.6 Zn–P (2.47 Å) bonds per nm², for the two new faces together.", "The slab is bare and stoichiometric. A learned potential (PET-OMat) chose its cut and starting positions, from which r²SCAN+rVV10 relaxed it. A reconstruction may have been missed, and no other thickness was tried."], "caution": "The crystal's structure or ground state is in some doubt; see the notes after the results.", "values": {"surface_energy_J_per_m2": 0.96, "work_function_eV": 4.2, "tensile_surface_stress_averaged_over_directions_N_per_m": 1.2, "outer_atoms_move_out_from_slab_middle_A": {"P": 0.13}}, "structure": {"cell": {"a": 16.504, "b": 4.348, "c": 6.996, "beta": 113.8}, "sites": [["Ba", "2a", 0, 0, 0], ["Ba", "4i", 0.1446, 0, 0.5783], ["Zn", "4i", 0.3299, 0, 0.0416], ["P", "4i", 0.2059, 0, 0.1545], ["P", "4i", 0.4874, 0, 0.3303]], "relaxed_in": "r²SCAN+rVV10", "starting_structure": "a calculated one, made by putting other elements into a structure from the Materials Project or the Crystallography Open Database and relaxing it with the learned potential PET-OMat", "slab": {"atoms": 18, "thickness_A": 15.1, "surface_cell": {"a": 4.35, "b": 7.0, "gamma": 90.0}}}, "ground_state": {"method": "r²SCAN+rVV10", "program": "dft", "energy_above_hull_meV_per_atom": 8, "magnetic_order": "none"}, "notes_on_the_results": {"notes": ["The remaining notes are on the crystal's structure and ground state.", "The ground state's bands, in r²SCAN+rVV10, touch or overlap only slightly, and that functional can close a real gap."]}, "run_times": {"this_property": ["The learned potential PET-OMat, first guess at the structure, which DFT may not use (9 atoms): 13 s on 4 vCPUs (AMD EPYC).", "The learned potential PET-OMat, screening and relaxations of candidate slabs, 3 runs (at most 112 atoms): from 30 s (1 face) to 4.8 min (15 faces) on 16 vCPUs, summing to 5.9 min.", "r²SCAN+rVV10 relaxation in a fixed cell, 3 runs (cell with vacuum): from 39 s (18 atoms, 54 k-points, 5 steps) to 2.2 min (54 atoms, 25 k-points, 4 steps) on 16 vCPUs (Intel Xeon), summing to 4.3 min.", "r²SCAN+rVV10 single point, 6 runs: from 34 s (18 atoms, 104 k-points, cell with vacuum) to 2.5 min (54 atoms, 49 k-points, cell with vacuum) on 16 vCPUs (Intel Xeon), summing to 7.0 min.", "Together these used 4.6 vCPU-hours.", "These runs were for 3 cuts of its faces together."]}}